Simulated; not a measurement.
{"formula": "ScIn2CrS6", "space_group": "R3", "property": "effective masses", "method": {"name": "r²SCAN without spin–orbit coupling or phonons, as the bare bands' conductivity masses, averaged over each edge's carriers at 300 K", "program": "The DFT code and BoltzTraP2 26.3.1", "known_error": "We have no test on magnets, whose masses depend strongly on the functional."}, "notes": ["A carrier's mass is the harmonic mean over directions.", "The distance to the next band is the least at one k-point, among the states within 0.1 eV of the edge.", "The masses are averaged over magnetic domains.", "Spin–orbit coupling on its heavy atoms can change the masses markedly.", "The moments are held in their order, which a real crystal may have lost at 300 K. Another order, even of nearly the same energy, can halve or double a heavy mass.", "The remaining notes are on the crystal's structure and ground state.", "r²SCAN can choose the wrong magnetic order, or give one to a crystal that really has none."], "caution": "Some of these results are doubtful; see the notes after them.", "values": {"electron_mass_mₑ": 1.5, "electron_masses_by_direction_mₑ": {"in the ab plane": 1.6, "along c": 1.3}, "electron_density_of_states_mass_mₑ": 2.3, "effective_density_of_conduction_states_at_300_K_per_cm3": 8.9e+19, "distance_to_the_next_conduction_band_of_its_spin_eV": 0.08, "hole_mass_mₑ": 2.5, "hole_masses_by_direction_mₑ": {"in the ab plane": 2.6, "along c": 2.2}, "hole_density_of_states_mass_mₑ": 4.7, "effective_density_of_valence_states_at_300_K_per_cm3": 2.6e+20, "distance_to_the_next_valence_band_of_its_spin_eV": 0.0}, "structure": {"cell": {"a": 6.423, "c": 17.28}, "sites": [["Sc", "3a", 0, 0, 0], ["In", "3a", 0, 0, 0.2007], ["In", "3a", 0, 0, 0.7067], ["Cr", "3a", 0, 0, 0.5037], ["S", "9b", 0.0037, 0.6345, 0.7622], ["S", "9b", 0.0156, 0.3033, 0.5916]], "relaxed_in": "r²SCAN", "starting_structure": "a calculated one from the Alexandria database"}, "ground_state": {"method": "r²SCAN", "program": "dft", "energy_above_hull_meV_per_atom": 54, "magnetic_order": "antiferromagnetic"}, "notes_on_the_results": {"notes": ["HSE06 puts a band edge in another valley, so the masses may differ from these.", "The magnetic cell is twice as large as the crystal's primitive cell. That folds the bands, so the next band can be the same one, brought from another wavevector.", "The remaining notes are on the crystal's structure and ground state.", "Without a U, the gap in r²SCAN of a compound with moments on an open d shell can be several times too narrow."]}, "run_times": {"this_property": ["r²SCAN single point with band energies, 5 runs (20 atoms, 108 k-points, spin-polarised): from 56 s (bands at 71 k-points) to 2.3 min (bands at 320 k-points) on 16 vCPUs (AMD EPYC), summing to 7.7 min.", "BoltzTraP2, band interpolation and Boltzmann transport (20 atoms, 18 bands, 596 irreducible k-points): 8 s on 4 vCPUs (AMD EPYC).", "Together these used 2.1 vCPU-hours."]}}